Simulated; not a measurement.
{"formula": "WPdPt6", "space_group": "P4/mmm", "property": "plasma frequency and Fermi velocity", "method": {"name": "r²SCAN", "program": "The DFT code and BoltzTraP2 26.3.1", "known_error": "In our tests on 28 metals, its plasma frequencies missed the measured ones by 13% in the median and were mostly too high, most of all in the magnets Fe and FeSn, at 1.7 and 2.6 times the measured."}, "notes": ["BoltzTraP2 interpolated the bands from 1014 irreducible k-points. The sums over the Fermi surface are at 300 K, without spin–orbit coupling. The plasma frequency is Drude's, unscreened. All electrons are taken to have one mean free path λ, which isn't calculated. Correlations that make electrons heavier are left out."], "values": {"plasma_frequency_eV": 4.41, "rms_fermi_velocity_1e5_m_per_s": 3.93, "resistivity_times_mean_free_path_1e-16_ohm_m2": 11.5, "lowest_plasma_frequency_eV": 2.75, "highest_plasma_frequency_eV": 5.03, "resistivity_times_mean_free_path_along_best_axis_1e-16_ohm_m2": 9.26, "resistivity_times_mean_free_path_along_worst_axis_1e-16_ohm_m2": 22.8}, "structure": {"cell": {"a": 3.94, "c": 7.839}, "sites": [["W", "1a", 0, 0, 0], ["Pd", "1b", 0, 0, 0.5], ["Pt", "1c", 0.5, 0.5, 0], ["Pt", "1d", 0.5, 0.5, 0.5], ["Pt", "4i", 0, 0.5, 0.2411]], "relaxed_in": "r²SCAN", "starting_structure": "a calculated one from the Alexandria database"}, "ground_state": {"method": "r²SCAN", "program": "dft", "energy_above_hull_meV_per_atom": 5, "magnetic_order": "none"}, "notes_on_the_results": {"notes": ["The plasma frequency is 5.03 eV in the ab plane and 2.75 along c, with a root mean square of 4.41. On their own k-mesh, these sums have 0.73 states per eV and atom at the Fermi level.", "The resistivity times λ is 9.26 × 10⁻¹⁶ Ω m² in the ab plane and 22.8 along c, with a harmonic mean of 11.5."]}, "run_times": {"this_property": ["r²SCAN single point with band energies, 2 runs (8 atoms, 384 k-points): 17 s (bands at 72 k-points) and 23 s (bands at 168 k-points) on 4 vCPUs (AMD EPYC).", "r²SCAN single point with band energies, 5 runs (8 atoms, 384 k-points): from 11 s (bands at 405 k-points) to 18 s (bands at 1,014 k-points) on 16 vCPUs, summing to 73 s.", "BoltzTraP2, band interpolation and Boltzmann transport, 4 runs (8 atoms, 9 bands): from 5 s (72 irreducible k-points) to 17 s (1,014 irreducible k-points) on 4 vCPUs (AMD EPYC), summing to 36 s.", "Together these used 25 vCPU-minutes."]}}